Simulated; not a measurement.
{"formula": "LaMgNi4", "space_group": "F-43m", "property": "plasma frequency and Fermi velocity", "method": {"name": "r²SCAN", "program": "The DFT code and BoltzTraP2 26.3.1", "known_error": "In our tests on 28 metals, its plasma frequencies missed the measured ones by 13% in the median and were mostly too high, most of all in the magnets Fe and FeSn, at 1.7 and 2.6 times the measured."}, "notes": ["BoltzTraP2 interpolated the bands from 84 irreducible k-points. The sums over the Fermi surface are at 300 K, without spin–orbit coupling. The plasma frequency is Drude's, unscreened. All electrons are taken to have one mean free path λ, which isn't calculated. Correlations that make electrons heavier are left out.", "These are the figures of the magnetic order that is given, and can change much with that order."], "caution": "The crystal's structure or ground state is in some doubt; see the notes after the results.", "structure": {"cell": {"a": 7.08}, "sites": [["La", "4a", 0, 0, 0], ["Mg", "4c", 0.25, 0.25, 0.25], ["Ni", "16e", 0.6231, 0.6231, 0.6231]], "relaxed_in": "r²SCAN", "starting_structure": "a calculated one from the Materials Project"}, "values": {"plasma_frequency_eV": 3.16, "rms_fermi_velocity_1e5_m_per_s": 3.02, "resistivity_times_mean_free_path_1e-16_ohm_m2": 16.4, "spin_polarisation_of_current_percent": -30}, "ground_state": {"method": "r²SCAN", "program": "dft", "energy_above_hull_meV_per_atom": 0, "magnetic_order": "ferromagnetic", "kind_of_order_is_decided_in_this_method": false}, "notes_on_the_results": {"notes": ["The mean plasma frequency is 1.87 eV for the majority spin and 2.55 eV for the minority spin, which add in squares. In these sums the two spins have 0.12 and 0.51 states per eV and atom, with root-mean-square velocities of 4.11 and 2.70 × 10⁵ m/s. With one relaxation time, the current's spin polarisation is 30%, in favour of the minority spin.", "The remaining notes are on the crystal's structure and ground state.", "The magnetic order is undecided, since the lowest states are too close to rank with confidence. DFT often gives a metal weak moments that the real one lacks, so this one's may not be real."]}, "run_times": {"this_property": ["r²SCAN single point with band energies, 2 runs (6 atoms, 1,024 k-points, spin-polarised): 24 s (bands at 35 k-points) and 28 s (bands at 84 k-points) on 4 vCPUs (AMD EPYC).", "r²SCAN single point with band energies (6 atoms, 1,024 k-points, bands at 320 k-points, spin-polarised): 45 s on 16 vCPUs (AMD EPYC).", "BoltzTraP2, band interpolation and Boltzmann transport, 2 runs (6 atoms, 14 bands): 5 s (35 irreducible k-points) and 5 s (84 irreducible k-points) on 4 vCPUs (AMD EPYC).", "Together these used 16 vCPU-minutes."]}}